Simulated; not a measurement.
{"formula": "Ba2InPaS6", "space_group": "P2_1/c", "property": "electric field gradients and quadrupole couplings", "method": {"name": "r²SCAN+rVV10", "program": "dft", "known_error": "In our tests on 74 crystals, 83 quadrupole couplings of various elements lay typically 10% from the measured ones, and within 25% four times in five, though small ones can be far off."}, "notes": ["The gradients are for atoms at rest. Vzz is the tensor's principal value of largest size. A coupling is the size of eQVzz/h, for the isotope's tabulated quadrupole moment Q (Stone, IAEA, INDC(NDS)-0833, 2021). A site's number counts its element's sites in the structure's order. The gradients are calculated with harder PAW data than usual, which can change the gradients at elements other than Pa by about a tenth.", "Spin–orbit coupling is left out, which can move the gradients at and beside In and Pa. In our tests it moved some heavy elements' by next to nothing, and Bi's in Bi₂Se₃ by over half.", "The remaining notes are on the crystal's structure and ground state.", "Few compounds of Pa have been made, so a missing competing phase is likelier than usual.", "The gap in r²SCAN+rVV10 is typically 20 to 30% too narrow, by our tests."], "values": {"sites": {"Ba": {"Vzz_1e21_V_per_m2": -4.28, "asymmetry": 0.79, "isotope": "137Ba", "quadrupole_coupling_size_MHz": 24.4, "highest_NQR_line_MHz": 13.4}, "In": {"Vzz_1e21_V_per_m2": 1.28, "asymmetry": 0.14, "isotope": "115In", "quadrupole_coupling_size_MHz": 23.8, "highest_NQR_line_MHz": 3.97}, "Pa": {"Vzz_1e21_V_per_m2": 2.72, "asymmetry": 0.44, "Vzz_axis": "at 60° to its shortest bond (to S)"}, "S1": {"Vzz_1e21_V_per_m2": 4.35, "asymmetry": 0.55, "isotope": "33S", "quadrupole_coupling_size_MHz": 7.3, "highest_NQR_line_MHz": 3.83}, "S2": {"Vzz_1e21_V_per_m2": 4.67, "asymmetry": 0.46, "isotope": "33S", "quadrupole_coupling_size_MHz": 7.84, "highest_NQR_line_MHz": 4.06}, "S3": {"Vzz_1e21_V_per_m2": 4.62, "asymmetry": 0.1, "isotope": "33S", "quadrupole_coupling_size_MHz": 7.75, "highest_NQR_line_MHz": 3.88}}}, "structure": {"cell": {"a": 7.112, "b": 7.292, "c": 12.384, "beta": 124.71}, "sites": [["Ba", "4e", 0.233, 0.0582, 0.7482], ["In", "2a", 0, 0, 0], ["Pa", "2d", 0.5, 0, 0.5], ["S", "4e", 0.1644, 0.2051, 0.461], ["S", "4e", 0.257, 0.7043, 0.4609], ["S", "4e", 0.325, 0.0097, 0.249]], "relaxed_in": "r²SCAN+rVV10", "starting_structure": "a calculated one from the Alexandria database"}, "ground_state": {"method": "r²SCAN+rVV10", "program": "dft", "energy_above_hull_meV_per_atom": 0, "magnetic_order": "none"}, "run_times": {"this_property": ["r²SCAN+rVV10 single point with electric field gradients (20 atoms, 72 k-points, 800 eV cutoff): 56 s on 16 vCPUs (Intel Xeon)."]}}